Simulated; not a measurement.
{"fragment": "AlH2(Me-amd)", "formula": "AlC4H11N2", "abbreviations": {"Me-amd": "N,N'-dimethylacetamidinate, C4H9N2"}, "face": "η₂-CuAl(001)", "about": "Part of a network of reactions for the thermal atomic layer deposition of CuAl on itself. The slab was cut from the crystal at rev-vdW-DF2's lattice (a = 12.064, b = 4.085, c = 6.914 Å), and is 11.3 Å thick, with its lowest 70% of atoms held and Al and Cu outermost. That cell is monoclinic, with β = 124.9°. In rev-vdW-DF2 it had the lowest surface energy of 43 endings of 6 low-index faces that aren't polar, each in its smallest cell, at chemical potentials midway between those of the film's equilibria with its two neighbouring solids. In rev-vdW-DF2's tests of this slab with Cl, CO and an adatom, a finer k-mesh than the energies' moved an energy of adsorption by up to 0.02 eV (1.6%), a wider cell (where the site was the same) by 0.01 eV (1.1%), and more held layers by 0.05 eV (3.6%), where the percentages are of those energies' mean size. The film is taken to be this form of the crystal, though it may grow in another, or be amorphous.", "method": "Plane-wave PAW DFT. rev-vdW-DF2 made the structures and vibrations, from starts that learned potentials proposed, and r²SCAN+rVV10, optB88-vdW and RPBE are single points on those structures. optB88-vdW is close kin to rev-vdW-DF2, so their agreement shows little, and RPBE has no dispersion, so it binds large fragments too weakly. A star marks what is adsorbed. Each fragment is alone in its cell on a clean face, where a film that grows is crowded and rough. Energies are electronic, with no zero-point energy unless they say so. The slab is Al60Cu55, with its lowest 80 atoms held, in a cell of 1.23 nm² by 30 Å, with a dipole correction. Its k-mesh is 2×2 shifted for structures and 3×3 shifted for energies, which are extrapolated from a Gaussian smearing of 0.2 eV. Each energy had a search for lower electronic states. rev-vdW-DF2's also tested for a magnet, and the other methods have spin only where it found one. Free molecules and solids were relaxed in rev-vdW-DF2 too, in cells and meshes of their own, and each method has one cutoff for them and the slab. Atoms count as bonded within 1.22 times the sum of their covalent radii plus 0.1 Å, and hollows of different stacking aren't told apart. Wavenumbers are with the slab held still, so by the reduced mass the stretch of a bond to one of its atoms is too low, by up to about half where that atom is much the lighter.", "search": "The learned potential PET-MAD relaxed 112 starts, which were made by docking it at random sites. It then tried 96 changes to the lowest. Another learned potential relaxed 144 more starts. DFT relaxed 4 of the proposed structures.", "known_errors": ["Against 9 binding energies of H, O and small molecules on Ru, Rh and Ir, derived from measurements, the mean absolute error was 0.33 eV (29% of the mean size) in rev-vdW-DF2, 0.49 (43%) in r²SCAN+rVV10, 0.33 (29%) in optB88-vdW and 0.29 (25%) in RPBE. In rev-vdW-DF2, all of them were too strong. RPBE's error is mostly that of NH₃ and two alkanes, which it binds too weakly or not at all. In rev-vdW-DF2, 7 differences between them of over 0.2 eV (0.61 on average) were 25% off, and 100% had the right sign. So rev-vdW-DF2 missed our pass mark (0.2 eV and 25%, with differences under 50% off and 85% right in sign). Trends between faces are barely tested. No measured case had a halogen, a precursor or a large ligand, or was on Mo or a compound.", "In all 26 whole reactions that were checked against tabulated enthalpies (of metal halides, carbonyls and RuO₄), all four methods put the way from the gaseous precursor to the film too far uphill, by a mean 1.6 to 1.9 eV a molecule (47% to 57% of the mean size). Their spread doesn't show this error, and how it's shared among the steps is unknown.", "A random 75 early fragments were searched again, about three times as hard and from another seed. In rev-vdW-DF2 that found a state over 0.1 eV lower (3% of a mean formation energy) in 6 of them, by at most 0.8 eV. The larger ones among them had had about 50 to 65 starts on PET-MAD, where later ones have 112."], "first_starts_that_became_something_else_on_PET-MAD": {"AlH(Me-amd)* + H*": 8}, "adsorption_energy_eV": {"reaction": "AlH2(Me-amd)(g) → AlH2(Me-amd)*", "rev-vdW-DF2": -2.37, "r²SCAN+rVV10": -2.55, "optB88-vdW": -2.49, "RPBE": -0.77, "range": "1.78 eV, 87% of their mean size (0.18 eV without RPBE)", "signs": "agree"}, "formation_energy_eV": {"reaction": "Al(solid) + 4 CH4(g) + 2 NH3(g) → AlH2(Me-amd)* + 5.5 H2(g)", "rev-vdW-DF2": 1.74, "r²SCAN+rVV10": 2.2, "optB88-vdW": 1.34, "RPBE": 4.22, "range": "2.88 eV, 121% of their mean size (0.86 eV without RPBE)", "signs": "agree"}, "desorption": {"about": "Whole, by detailed balance with an ideal gas, assuming that every collision sticks with no barrier, on 15 sites a nm². It may react sooner. The adsorbate's atoms vibrate harmonically on a rigid slab, with imaginary modes and those under 50 cm⁻¹ raised to that, which understates the entropy of what is loosely bound.", "°C": [200, 300, 400], "rev-vdW-DF2_zero_point_change_on_adsorbing_eV": 0.05, "free_energy_of_adsorption_at_10_Pa_eV": {"rev-vdW-DF2": [-0.7, -0.36, -0.01], "r²SCAN+rVV10": [-0.89, -0.54, -0.2], "optB88-vdW": [-0.83, -0.48, -0.14]}, "log10_rate_constant_per_s": {"rev-vdW-DF2": [-3.6, 0.7, 3.7], "r²SCAN+rVV10": [-5.6, -0.9, 2.3], "optB88-vdW": [-5.0, -0.4, 2.7], "range": [2.0, 1.6, 1.4]}, "unbound_at_this_structure_or_too_weakly_bound_for_a_rate_in": ["RPBE"]}, "in_rev-vdW-DF2": {"bonded": "Al to 2 Al and 1 Cu; N to 1 Al (×2); C to 1 Al; H to 1 Cu", "bonds_to_the_slab_Å": {"Al1–Cu(s)": [2.72], "Al1–Al(s)": [3.12, 3.12], "N6–Al(s)": [2.01], "C7–Al(s)": [2.07], "N12–Al(s)": [2.01], "H18–Cu(s)": [1.66]}, "own_bonds_Å": {"Al1–N6": 1.93, "C2–N6": 1.48, "Al1–C7": 2.46, "N6–C7": 1.57, "C7–C8": 1.52, "Al1–N12": 1.93, "C7–N12": 1.57, "N12–C13": 1.48, "Al1–H17": 1.59, "Al1–H18": 1.68}, "bader_charge_e": -1.49, "bader_charges_e": {"Al1": 2.29, "C2": 0.3, "N6": -1.48, "C7": -0.11, "C8": 0.01, "N12": -1.48, "C13": 0.3}, "work_function_eV": {"clean": 4.09, "with_it": 3.7}, "d_band_centre_of_the_bonded_atoms_when_clean_eV": -3.45, "largest_move_of_a_slab_atom_Å": 0.41, "wavenumbers_cm-1": "97 111 113 162 186 205 218 258 259 274 282 334 369 370 386 409 504 521 548 563 565 645 663 757 994 1014 1044 1052 1075 1106 1109 1135 1161 1175 1352 1397 1402 1421 1425 1441 1444 1458 1461 1496 1850 2898 2899 2908 2968 2969 2989 2993 2995 3009", "poses_and_their_eV_above_it_on_the_structures_mesh": [["Al to 2 Al and 1 Cu; N to 1 Al (×2); C to 1 Al; H to 1 Cu", 0.0], ["Al to 2 Al and 1 Cu; N to 1 Al (×2); H to 1 Al", 0.02], ["Al to 3 Al and 2 Cu; N to 1 Al; H to 1 Al (×2)", 0.15], ["Al to 3 Al and 2 Cu; N to 1 Al; H to 1 Al (×2)", 0.19]], "structure_Å": "Al1 0.00 0.00 2.53; C2 2.92 0.35 2.81; H3 2.73 0.60 3.87; H4 3.79 0.94 2.46; H5 3.20 -0.71 2.76; N6 1.74 0.57 1.95; C7 1.20 2.04 1.87; C8 1.69 2.86 3.05; H9 2.78 2.98 3.00; H10 1.27 3.87 3.00; H11 1.44 2.44 4.04; N12 -0.34 1.80 1.95; C13 -1.10 2.73 2.81; H14 -2.17 2.46 2.76; H15 -1.00 3.77 2.46; H16 -0.79 2.68 3.87; H17 -0.20 -0.34 4.07; H18 -0.71 -1.20 1.58; Cu(s) -0.49 -0.83 -0.02; Al(s) -1.30 1.60 0.19; Al(s) 2.03 -0.36 0.19; Al(s) 1.76 2.98 0.11"}, "run_times": ["a search for a fragment's poses with the learned potential PET-MAD (133 atoms): 1,237 s on 16 vCPUs (Intel Xeon).", "relaxations with a learned potential, and not DFT (133 atoms): 11 s on one shared H100.", "rev-vdW-DF2 relaxation of a slab, 5 runs (115 to 133 atoms): 109 to 735 s each on 16 vCPUs (AMD EPYC, Intel Xeon).", "rev-vdW-DF2 single point on a slab, with a search for lower electronic states, 4 runs (115 to 133 atoms): 36 to 1,188 s each on 16 vCPUs (AMD EPYC, Intel Xeon).", "r²SCAN+rVV10 single point on a slab, with a search for lower electronic states, 2 runs (115 to 133 atoms): 228 to 252 s each on 16 vCPUs (AMD EPYC).", "optB88-vdW single point on a slab, with a search for lower electronic states, 2 runs (115 to 133 atoms): 135 to 245 s each on 16 vCPUs (Intel Xeon).", "RPBE single point on a slab, with a search for lower electronic states, 2 runs (115 to 133 atoms): 85 to 98 s each on 16 vCPUs (AMD EPYC, Intel Xeon).", "rev-vdW-DF2 force constants of an adsorbate by finite differences in the DFT code, 3 runs (133 atoms): 975 to 2,249 s each on 16 vCPUs (AMD EPYC, Intel Xeon)."]}